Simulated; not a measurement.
{"material": "amorphous Si₀.₆Hf₀.₄O₂ on 3C-SiC", "family": "amorphous insulators on silicon, germanium and other cubic channels", "design": {"channel": "3C-SiC", "host": "Si", "guest": "Hf", "share": 0.4, "nitrogen": 0}, "what": "one periodic stack of amorphous Si₀.₆Hf₀.₄O₂ and 3C-SiC(001), with two interfaces", "formula": "Hf12C60O80Si88", "method": "A stack is periodic, with two abrupt interfaces on 3C-SiC(001), and has no native oxide, interlayer, hydrogen or fixed charge. Both of the channel's faces end in Si. The insulator has just enough extra anions to take the electrons of the faces' cut bonds. The insulator was melted and quenched between the faces by the learned potential PET-MAD, with every mass set to 25 u, under restraints that keep the channel whole, its back bonds free of anions, the anions apart and the film unpolarised. Then r²SCAN relaxed it for up to about eight steps at one k-point, with the channel's inner planes held, and lined up the two sides by the potentials at their atoms. The insulator's edges are medians over 6 cells of the glass alone, which PET-MAD quenched and r²SCAN relaxed. They are from PBE0 with 1/ε∞ of exact exchange, in one snapshot of PET-MAD's zero-point and 300 K vibrations. The channel's edges are HSE06's at r²SCAN's lattice, with the valence edge raised as spin–orbit coupling raises r²SCAN's. The code is our DFT code, but for the channel's lattice and spin–orbit shift and the glass's ε∞, which are VASP's.", "check_against_measurements": {"summary": "This method failed its check, against internal photoemission from one group on 12 channels and photoemission from seven groups on silicon. Between channels, a change in the insulator's conduction edge over the channel's valence edge was 0.68 eV off (root mean square), where 0.5 was allowed and predicting no change gives 0.70. A change of insulator was 0.69 eV off for electrons, against 0.64, and 0.87 for holes, against 0.92. Without silica, both were about twice as far off as predicting no change. Against internal photoemission, the conduction edges of insulators other than silica lay 0.5 eV too low on silicon, on average, and 0.5 eV too high on germanium. Barriers for holes were 0.7 eV too high on average, and Al₂O₃'s and HfO₂'s on silicon 0.9 to 2.3 eV too high. Nine of the alloy channels weren't compared, SiGe among them. The channel's gap, which the barrier for electrons subtracts, is unchecked, as are the density, the permittivity and the bonds.", "properties": {}}, "caveats": ["The potential feels no long-range field, and it sets where the ions near the interface end up, and so the interface's dipole. Melting eight pairs again in r²SCAN moved their mean barriers by up to 0.7 eV, and the standard errors leave that out.", "A stack has a gap if r²SCAN gives it over 0.3 eV at its one k-point. The others are averaged in, and the mean is unsound if they are the majority.", "By our own rule, a cell is partly crystallised if its cations' strongest Bragg peak is over half a perfect crystal's. Glassy ones have 0.15 to 0.4 of it, and some lie between.", "The hybrid's gaps of these glasses can miss those of real films by about 2 eV either way. Silica's is 9.9 eV against a measured 8.9 (Afanas'ev and Stesmans, 2000)."], "against_photoemission": "This very pair wasn't compared. In the check's SiO₂ on 3C-SiC, the insulator's conduction edge over the channel's valence edge is within 0.1 eV of one group's measured value, and the barrier for holes is 1.09 eV above what follows from that group's gap of the insulator. This design may miss by another amount.", "this_stack": {"electron_barrier_ev": 2.735, "hole_barrier_ev": 3.024, "r2scan_gap_at_one_k_point_ev": 2.67}, "mean_of_all_stacks": {"electron_barrier_ev": 2.93, "hole_barrier_ev": 2.829, "percent_with_a_gap": 100.0}, "partly_crystallised": false, "strongest_bragg_peak_of_the_cations": 0.243, "mean_atom_of_the_channel_faces": {"bonds_to_insulator_anions": 2.0, "bonds_to_insulator_cations": 0.0, "bonds_along_the_face": 0.0, "share_with_under_four_bonds": 0.0}, "largest_force_left_ev_angstrom": 0.555, "quench_ps": 13.8, "structure_from_learned_potential": {"lattice_angstrom": [[8.708, 4.354, 0.0], [-4.354, 8.708, 0.0], [0.0, 0.0, 32.727]], "sites_fractional": [["Si", 0.0375, 0.0108, 0.403], ["Si", 0.3193, 0.1073, 0.3954], ["Si", 0.1826, 0.3942, 0.3961], ["Si", 0.4652, 0.4942, 0.4041], ["Si", 0.3841, 0.7966, 0.3947], ["Si", 0.6651, 0.8836, 0.4044], ["Si", 0.6045, 0.2004, 0.3982], ["Si", 0.8964, 0.2995, 0.3988], ["Si", 0.8298, 0.5996, 0.4025], ["Si", 0.1074, 0.7052, 0.3958], ["C", 0.2505, 0.2511, 0.3637], ["C", 0.3519, 0.9515, 0.3632], ["C", 0.443, 0.6434, 0.3662], ["C", 0.5479, 0.3549, 0.3684], ["C", 0.6503, 0.0426, 0.3683], ["C", 0.7458, 0.7447, 0.3705], ["C", 0.8527, 0.4511, 0.3659], ["C", 0.954, 0.1466, 0.3683], ["C", 0.0539, 0.858, 0.3662], ["C", 0.1457, 0.55, 0.3642], ["Si", 0.0997, 0.1986, 0.3322], ["Si", 0.2003, 0.9024, 0.3313], ["Si", 0.2973, 0.5975, 0.3317], ["Si", 0.4014, 0.3026, 0.3324], ["Si", 0.5031, 0.9991, 0.3319], ["Si", 0.5987, 0.6949, 0.3342], ["Si", 0.6987, 0.4035, 0.3339], ["Si", 0.8023, 0.0952, 0.3345], ["Si", 0.8978, 0.8032, 0.3346], ["Si", 0.998, 0.4997, 0.3315], ["C", 0.15, 0.05, 0.2993], ["C", 0.45, 0.15, 0.2993], ["C", 0.35, 0.45, 0.2993], ["C", 0.65, 0.55, 0.2993], ["C", 0.55, 0.85, 0.2993], ["C", 0.85, 0.95, 0.2993], ["C", 0.75, 0.25, 0.2993], ["C", 0.05, 0.35, 0.2993], ["C", 0.95, 0.65, 0.2993], ["C", 0.25, 0.75, 0.2993], ["Si", 0.0, 0.0, 0.2661], ["Si", 0.3, 0.1, 0.2661], ["Si", 0.2, 0.4, 0.2661], ["Si", 0.5, 0.5, 0.2661], ["Si", 0.4, 0.8, 0.2661], ["Si", 0.7, 0.9, 0.2661], ["Si", 0.6, 0.2, 0.2661], ["Si", 0.9, 0.3, 0.2661], ["Si", 0.8, 0.6, 0.2661], ["Si", 0.1, 0.7, 0.2661], ["C", 0.25, 0.25, 0.2328], ["C", 0.35, 0.95, 0.2328], ["C", 0.45, 0.65, 0.2328], ["C", 0.55, 0.35, 0.2328], ["C", 0.65, 0.05, 0.2328], ["C", 0.75, 0.75, 0.2328], ["C", 0.85, 0.45, 0.2328], ["C", 0.95, 0.15, 0.2328], ["C", 0.05, 0.85, 0.2328], ["C", 0.15, 0.55, 0.2328], ["Si", 0.1, 0.2, 0.1996], ["Si", 0.2, 0.9, 0.1996], ["Si", 0.3, 0.6, 0.1996], ["Si", 0.4, 0.3, 0.1996], ["Si", 0.5, 1.0, 0.1996], ["Si", 0.6, 0.7, 0.1996], ["Si", 0.7, 0.4, 0.1996], ["Si", 0.8, 0.1, 0.1996], ["Si", 0.9, 0.8, 0.1996], ["Si", 1.0, 0.5, 0.1996], ["C", 0.15, 0.05, 0.1663], ["C", 0.45, 0.15, 0.1663], ["C", 0.35, 0.45, 0.1663], ["C", 0.65, 0.55, 0.1663], ["C", 0.55, 0.85, 0.1663], ["C", 0.85, 0.95, 0.1663], ["C", 0.75, 0.25, 0.1663], ["C", 0.05, 0.35, 0.1663], ["C", 0.95, 0.65, 0.1663], ["C", 0.25, 0.75, 0.1663], ["Si", 0.0, 0.0, 0.133], ["Si", 0.3, 0.1, 0.133], ["Si", 0.2, 0.4, 0.133], ["Si", 0.5, 0.5, 0.133], ["Si", 0.4, 0.8, 0.133], ["Si", 0.7, 0.9, 0.133], ["Si", 0.6, 0.2, 0.133], ["Si", 0.9, 0.3, 0.133], ["Si", 0.8, 0.6, 0.133], ["Si", 0.1, 0.7, 0.133], ["C", 0.25, 0.25, 0.0998], ["C", 0.35, 0.95, 0.0998], ["C", 0.45, 0.65, 0.0998], ["C", 0.55, 0.35, 0.0998], ["C", 0.65, 0.05, 0.0998], ["C", 0.75, 0.75, 0.0998], ["C", 0.85, 0.45, 0.0998], ["C", 0.95, 0.15, 0.0998], ["C", 0.05, 0.85, 0.0998], ["C", 0.15, 0.55, 0.0998], ["Si", 0.0952, 0.2036, 0.0662], ["Si", 0.2022, 0.9028, 0.0651], ["Si", 0.3022, 0.6025, 0.0673], ["Si", 0.399, 0.2993, 0.0669], ["Si", 0.495, 0.9985, 0.0646], ["Si", 0.5963, 0.7021, 0.0665], ["Si", 0.7016, 0.4009, 0.0667], ["Si", 0.803, 0.1029, 0.0655], ["Si", 0.899, 0.8032, 0.0677], ["Si", 0.9979, 0.5052, 0.0685], ["C", 0.1433, 0.0557, 0.0312], ["C", 0.4444, 0.1497, 0.031], ["C", 0.3518, 0.4523, 0.0357], ["C", 0.6488, 0.552, 0.0351], ["C", 0.5421, 0.848, 0.0297], ["C", 0.8493, 0.9498, 0.0334], ["C", 0.7568, 0.2541, 0.0304], ["C", 0.0472, 0.3613, 0.0352], ["C", 0.9479, 0.6544, 0.0356], ["C", 0.2557, 0.7498, 0.0317], ["Si", 0.0006, 0.9761, 0.9986], ["Si", 0.2815, 0.1321, 0.9978], ["Si", 0.1975, 0.4165, 0.0041], ["Si", 0.5049, 0.4866, 0.003], ["Si", 0.4033, 0.7693, 0.9925], ["Si", 0.6971, 0.9051, 0.0009], ["Si", 0.6011, 0.1988, 0.0004], ["Si", 0.9006, 0.3444, 0.9988], ["Si", 0.7927, 0.6194, 0.0036], ["Si", 0.1004, 0.6939, 0.0036], ["O", 0.1483, 0.5546, 0.9785], ["O", 0.4987, 0.6446, 0.6243], ["O", 0.7785, 0.5276, 0.443], ["O", 0.7958, 0.0144, 0.5291], ["Si", 0.4549, 0.1123, 0.8526], ["O", 0.8091, 0.3794, 0.5155], ["O", 0.2288, 0.5102, 0.8098], ["O", 0.3992, 0.5496, 0.7486], ["Si", 0.4214, 0.0944, 0.7621], ["Si", 0.8008, 0.6746, 0.5617], ["Si", 0.9765, 0.2934, 0.7392], ["O", 0.5416, 0.0304, 0.7319], ["O", 0.0815, 0.9862, 0.6683], ["Hf", 0.0912, 0.0398, 0.7241], ["Si", 0.1847, 0.2119, 0.582], ["O", 0.4788, 0.0016, 0.5142], ["O", 0.7295, 0.9018, 0.6865], ["O", 0.5098, 0.8417, 0.424], ["O", 0.0292, 0.3573, 0.7818], ["O", 0.9307, 0.8885, 0.7415], ["O", 0.9722, 0.67, 0.4229], ["O", 0.7482, 0.7602, 0.9779], ["O", 0.7275, 0.6938, 0.7382], ["O", 0.5349, 0.3075, 0.6028], ["Hf", 0.6634, 0.5107, 0.4926], ["O", 0.3427, 0.8117, 0.5719], ["O", 0.4588, 0.1531, 0.4218], ["O", 0.7102, 0.541, 0.5768], ["O", 0.0524, 0.9858, 0.8215], ["O", 0.2749, 0.0305, 0.7469], ["O", 0.781, 0.6924, 0.5123], ["O", 0.1626, 0.0529, 0.593], ["Si", 0.7823, 0.9747, 0.5764], ["O", 0.0423, 0.3476, 0.4218], ["O", 0.1367, 0.8918, 0.898], ["O", 0.9858, 0.3002, 0.958], ["O", 0.9568, 0.6053, 0.7977], ["O", 0.4601, 0.6195, 0.9762], ["O", 0.977, 0.9778, 0.4472], ["Si", 0.5936, 0.0022, 0.6861], ["O", 0.1303, 0.8048, 0.6159], ["Hf", 0.3644, 0.7878, 0.6356], ["Hf", 0.8785, 0.882, 0.4899], ["O", 0.0553, 0.8308, 0.9787], ["O", 0.2405, 0.7209, 0.5053], ["O", 0.909, 0.1434, 0.75], ["O", 0.5274, 0.5394, 0.4471], ["O", 0.2913, 0.7244, 0.6895], ["O", 0.1872, 0.0631, 0.4218], ["O", 0.9009, 0.4229, 0.7149], ["O", 0.8025, 0.2929, 0.6148], ["O", 0.7448, 0.8127, 0.5836], ["O", 0.4233, 0.2604, 0.7621], ["Si", 0.0875, 0.5125, 0.7861], ["O", 0.4257, 0.2739, 0.846], ["O", 0.0568, 0.287, 0.5611], ["O", 0.748, 0.8343, 0.8115], ["Si", 0.2151, 0.4478, 0.6366], ["O", 0.8055, 0.2132, 0.9063], ["Hf", 0.5051, 0.1767, 0.543], ["Si", 0.6606, 0.2167, 0.6226], ["O", 0.3513, 0.0223, 0.8813], ["O", 0.0627, 0.4991, 0.6517], ["O", 0.7761, 0.1528, 0.8238], ["O", 0.2651, 0.5371, 0.5957], ["O", 0.5961, 0.0776, 0.878], ["O", 0.3163, 0.4372, 0.4222], ["Si", 0.0396, 0.9939, 0.8708], ["O", 0.2468, 0.752, 0.4207], ["O", 0.8676, 0.9762, 0.8746], ["O", 0.3161, 0.217, 0.5528], ["O", 0.0633, 0.1466, 0.8915], ["O", 0.5389, 0.3646, 0.523], ["Si", 0.8243, 0.7968, 0.7128], ["O", 0.6476, 0.0511, 0.9775], ["O", 0.9537, 0.6001, 0.5704], ["O", 0.5181, 0.6325, 0.5296], ["Hf", 0.7511, 0.6441, 0.795], ["O", 0.6522, 0.0822, 0.5891], ["Si", 0.2822, 0.9436, 0.919], ["O", 0.9212, 0.6897, 0.6865], ["Hf", 0.422, 0.4214, 0.7998], ["O", 0.0087, 0.8382, 0.5368], ["O", 0.4768, 0.9382, 0.6562], ["O", 0.2508, 0.285, 0.9789], ["Hf", 0.4967, 0.5101, 0.5802], ["O", 0.6397, 0.1515, 0.6669], ["Hf", 0.1438, 0.7135, 0.5584], ["Si", 0.7544, 0.1086, 0.8708], ["O", 0.1015, 0.2391, 0.7113], ["O", 0.2168, 0.2883, 0.6249], ["Hf", 0.8638, 0.9926, 0.7974], ["O", 0.1254, 0.5585, 0.7315], ["O", 0.5521, 0.3451, 0.9779], ["O", 0.4569, 0.0385, 0.8078], ["O", 0.3651, 0.8275, 0.9463], ["Hf", 0.4166, 0.8054, 0.516], ["Si", 0.9526, 0.1792, 0.927], ["Si", 0.064, 0.9582, 0.6206], ["O", 0.7506, 0.2463, 0.422], ["Hf", 0.8881, 0.3929, 0.568], ["O", 0.2628, 0.0515, 0.9558], ["Si", 0.2995, 0.5784, 0.7124], ["Si", 0.9949, 0.5444, 0.6948], ["O", 0.9077, 0.9985, 0.6076], ["O", 0.5993, 0.5213, 0.8104], ["O", 0.3132, 0.4652, 0.6758], ["O", 0.9414, 0.05, 0.9583], ["O", 0.7333, 0.8898, 0.4482], ["O", 0.8355, 0.4842, 0.9778]]}, "structure_after_r2scan": {"lattice_angstrom": [[8.708, 4.354, 0.0], [-4.354, 8.708, 0.0], [0.0, 0.0, 32.727]], "sites_fractional": [["Si", 0.035, 0.0083, 0.4019], ["Si", 0.3164, 0.1068, 0.3956], ["Si", 0.1859, 0.3955, 0.3965], ["Si", 0.4685, 0.5014, 0.4061], ["Si", 0.3837, 0.7994, 0.394], ["Si", 0.67, 0.8755, 0.405], ["Si", 0.6037, 0.1993, 0.3986], ["Si", 0.8984, 0.2998, 0.3984], ["Si", 0.8283, 0.5966, 0.4004], ["Si", 0.1069, 0.7052, 0.3953], ["C", 0.2509, 0.252, 0.3642], ["C", 0.3506, 0.953, 0.3631], ["C", 0.4437, 0.6449, 0.3665], ["C", 0.5496, 0.3569, 0.3696], ["C", 0.6526, 0.0408, 0.3694], ["C", 0.747, 0.742, 0.3694], ["C", 0.8551, 0.4493, 0.3647], ["C", 0.9538, 0.1463, 0.3682], ["C", 0.0532, 0.8562, 0.3655], ["C", 0.1458, 0.55, 0.3646], ["Si", 0.1004, 0.199, 0.3324], ["Si", 0.2001, 0.9024, 0.3311], ["Si", 0.298, 0.5976, 0.332], ["Si", 0.4021, 0.3037, 0.333], ["Si", 0.5036, 0.9989, 0.3324], ["Si", 0.5984, 0.6951, 0.3338], ["Si", 0.6991, 0.4032, 0.3338], ["Si", 0.8023, 0.0951, 0.3346], ["Si", 0.8983, 0.8021, 0.3339], ["Si", 0.9994, 0.4995, 0.3312], ["C", 0.15, 0.05, 0.2993], ["C", 0.45, 0.15, 0.2993], ["C", 0.35, 0.45, 0.2993], ["C", 0.65, 0.55, 0.2993], ["C", 0.55, 0.85, 0.2993], ["C", 0.85, 0.95, 0.2993], ["C", 0.75, 0.25, 0.2993], ["C", 0.05, 0.35, 0.2993], ["C", 0.95, 0.65, 0.2993], ["C", 0.25, 0.75, 0.2993], ["Si", 0.0, 0.0, 0.2661], ["Si", 0.3, 0.1, 0.2661], ["Si", 0.2, 0.4, 0.2661], ["Si", 0.5, 0.5, 0.2661], ["Si", 0.4, 0.8, 0.2661], ["Si", 0.7, 0.9, 0.2661], ["Si", 0.6, 0.2, 0.2661], ["Si", 0.9, 0.3, 0.2661], ["Si", 0.8, 0.6, 0.2661], ["Si", 0.1, 0.7, 0.2661], ["C", 0.25, 0.25, 0.2328], ["C", 0.35, 0.95, 0.2328], ["C", 0.45, 0.65, 0.2328], ["C", 0.55, 0.35, 0.2328], ["C", 0.65, 0.05, 0.2328], ["C", 0.75, 0.75, 0.2328], ["C", 0.85, 0.45, 0.2328], ["C", 0.95, 0.15, 0.2328], ["C", 0.05, 0.85, 0.2328], ["C", 0.15, 0.55, 0.2328], ["Si", 0.1, 0.2, 0.1996], ["Si", 0.2, 0.9, 0.1996], ["Si", 0.3, 0.6, 0.1996], ["Si", 0.4, 0.3, 0.1996], ["Si", 0.5, 1.0, 0.1996], ["Si", 0.6, 0.7, 0.1996], ["Si", 0.7, 0.4, 0.1996], ["Si", 0.8, 0.1, 0.1996], ["Si", 0.9, 0.8, 0.1996], ["Si", 1.0, 0.5, 0.1996], ["C", 0.15, 0.05, 0.1663], ["C", 0.45, 0.15, 0.1663], ["C", 0.35, 0.45, 0.1663], ["C", 0.65, 0.55, 0.1663], ["C", 0.55, 0.85, 0.1663], ["C", 0.85, 0.95, 0.1663], ["C", 0.75, 0.25, 0.1663], ["C", 0.05, 0.35, 0.1663], ["C", 0.95, 0.65, 0.1663], ["C", 0.25, 0.75, 0.1663], ["Si", 0.0, 0.0, 0.133], ["Si", 0.3, 0.1, 0.133], ["Si", 0.2, 0.4, 0.133], ["Si", 0.5, 0.5, 0.133], ["Si", 0.4, 0.8, 0.133], ["Si", 0.7, 0.9, 0.133], ["Si", 0.6, 0.2, 0.133], ["Si", 0.9, 0.3, 0.133], ["Si", 0.8, 0.6, 0.133], ["Si", 0.1, 0.7, 0.133], ["C", 0.25, 0.25, 0.0998], ["C", 0.35, 0.95, 0.0998], ["C", 0.45, 0.65, 0.0998], ["C", 0.55, 0.35, 0.0998], ["C", 0.65, 0.05, 0.0998], ["C", 0.75, 0.75, 0.0998], ["C", 0.85, 0.45, 0.0998], ["C", 0.95, 0.15, 0.0998], ["C", 0.05, 0.85, 0.0998], ["C", 0.15, 0.55, 0.0998], ["Si", 0.0958, 0.2022, 0.0656], ["Si", 0.2028, 0.9015, 0.0648], ["Si", 0.3027, 0.6009, 0.0672], ["Si", 0.3989, 0.2982, 0.0668], ["Si", 0.4956, 0.9981, 0.0647], ["Si", 0.5972, 0.7008, 0.0666], ["Si", 0.7024, 0.4001, 0.0665], ["Si", 0.8032, 0.1022, 0.0653], ["Si", 0.8995, 0.8022, 0.0676], ["Si", 0.9978, 0.5033, 0.0679], ["C", 0.1454, 0.0536, 0.0302], ["C", 0.4448, 0.1491, 0.0311], ["C", 0.3516, 0.4501, 0.0355], ["C", 0.6496, 0.5507, 0.0352], ["C", 0.544, 0.8469, 0.0304], ["C", 0.8501, 0.949, 0.0333], ["C", 0.7571, 0.2532, 0.0302], ["C", 0.0459, 0.3586, 0.034], ["C", 0.9486, 0.6532, 0.0354], ["C", 0.2571, 0.748, 0.0318], ["Si", 0.0011, 0.9738, 0.9987], ["Si", 0.285, 0.1302, 0.997], ["Si", 0.1976, 0.4147, 0.0038], ["Si", 0.5057, 0.4842, 0.0033], ["Si", 0.4082, 0.7664, 0.9941], ["Si", 0.6979, 0.9038, 0.0011], ["Si", 0.6012, 0.1974, 0.0007], ["Si", 0.8993, 0.3414, 0.9972], ["Si", 0.7933, 0.618, 0.0035], ["Si", 0.1019, 0.6923, 0.0036], ["O", 0.149, 0.5531, 0.9785], ["O", 0.5517, 0.5955, 0.6254], ["O", 0.7761, 0.5128, 0.4389], ["O", 0.8317, 0.9452, 0.5252], ["Si", 0.4816, 0.0652, 0.8479], ["O", 0.8643, 0.3375, 0.5113], ["O", 0.2764, 0.4537, 0.8038], ["O", 0.4465, 0.5001, 0.7427], ["Si", 0.458, 0.0412, 0.7568], ["Si", 0.8428, 0.6114, 0.5587], ["Si", 0.0187, 0.2391, 0.7331], ["O", 0.5795, 0.9745, 0.7273], ["O", 0.139, 0.9317, 0.66], ["Hf", 0.1321, 0.9854, 0.7159], ["Si", 0.2386, 0.1546, 0.5746], ["O", 0.5164, 0.9071, 0.509], ["O", 0.7688, 0.8413, 0.6832], ["O", 0.5113, 0.8414, 0.4229], ["O", 0.0779, 0.2997, 0.7753], ["O", 0.9764, 0.8361, 0.7359], ["O", 0.9704, 0.6699, 0.424], ["O", 0.7479, 0.7588, 0.978], ["O", 0.7795, 0.6351, 0.7353], ["O", 0.5878, 0.2533, 0.5996], ["Hf", 0.698, 0.4349, 0.4888], ["O", 0.3942, 0.7256, 0.5637], ["O", 0.4573, 0.1511, 0.4215], ["O", 0.7612, 0.4783, 0.5772], ["O", 0.0788, 0.9576, 0.8232], ["O", 0.3122, 0.9779, 0.7404], ["O", 0.8082, 0.6327, 0.5105], ["O", 0.205, 0.995, 0.5827], ["Si", 0.8238, 0.9105, 0.5727], ["O", 0.0437, 0.3496, 0.4214], ["O", 0.1558, 0.8789, 0.9007], ["O", 0.9713, 0.2957, 0.9541], ["O", 0.005, 0.5479, 0.7925], ["O", 0.4615, 0.6166, 0.9768], ["O", 0.9692, 0.9636, 0.4445], ["Si", 0.6338, 0.9436, 0.6815], ["O", 0.1755, 0.7492, 0.6069], ["Hf", 0.4061, 0.732, 0.6275], ["Hf", 0.9078, 0.821, 0.4821], ["O", 0.0574, 0.829, 0.9788], ["O", 0.2871, 0.6389, 0.497], ["O", 0.9493, 0.0909, 0.7441], ["O", 0.5291, 0.5546, 0.4505], ["O", 0.3296, 0.6584, 0.6803], ["O", 0.1828, 0.0622, 0.4214], ["O", 0.9436, 0.3694, 0.7095], ["O", 0.8542, 0.2189, 0.607], ["O", 0.7936, 0.749, 0.5822], ["O", 0.4654, 0.2071, 0.756], ["Si", 0.1349, 0.4553, 0.7804], ["O", 0.4692, 0.2279, 0.8398], ["O", 0.1158, 0.2406, 0.554], ["O", 0.8013, 0.7827, 0.8077], ["Si", 0.2614, 0.379, 0.6335], ["O", 0.8108, 0.1839, 0.899], ["Hf", 0.5544, 0.0871, 0.5322], ["Si", 0.7076, 0.1531, 0.6167], ["O", 0.3686, 0.0001, 0.8789], ["O", 0.1086, 0.4368, 0.6469], ["O", 0.8013, 0.0972, 0.8187], ["O", 0.3223, 0.4698, 0.5951], ["O", 0.6199, 0.0169, 0.8723], ["O", 0.32, 0.4401, 0.4226], ["Si", 0.0572, 0.973, 0.8724], ["O", 0.2457, 0.7542, 0.42], ["O", 0.8903, 0.9399, 0.8764], ["O", 0.3762, 0.1549, 0.5479], ["O", 0.0704, 0.1304, 0.8909], ["O", 0.6014, 0.2562, 0.5042], ["Si", 0.8701, 0.7395, 0.7086], ["O", 0.6479, 0.0498, 0.9778], ["O", 0.0013, 0.5454, 0.5643], ["O", 0.5562, 0.5314, 0.5287], ["Hf", 0.8008, 0.5907, 0.7924], ["O", 0.6914, 0.0157, 0.5845], ["Si", 0.301, 0.9373, 0.9195], ["O", 0.9681, 0.6348, 0.6814], ["Hf", 0.4694, 0.3696, 0.7936], ["O", 0.0593, 0.7782, 0.5235], ["O", 0.5166, 0.8821, 0.6512], ["O", 0.2453, 0.2816, 0.9785], ["Hf", 0.5441, 0.4545, 0.585], ["O", 0.6887, 0.0893, 0.6617], ["Hf", 0.1885, 0.6571, 0.549], ["Si", 0.7752, 0.0624, 0.8665], ["O", 0.1396, 0.1839, 0.7038], ["O", 0.261, 0.2211, 0.6198], ["Hf", 0.9045, 0.9477, 0.7925], ["O", 0.1705, 0.5014, 0.7262], ["O", 0.5524, 0.3432, 0.9781], ["O", 0.4787, 0.9872, 0.8035], ["O", 0.3801, 0.826, 0.9479], ["Hf", 0.4714, 0.7035, 0.5012], ["Si", 0.9524, 0.1673, 0.9246], ["Si", 0.1119, 0.9026, 0.6126], ["O", 0.751, 0.2481, 0.4227], ["Hf", 0.942, 0.3357, 0.5639], ["O", 0.2848, 0.055, 0.9535], ["Si", 0.345, 0.5195, 0.7064], ["Si", 0.0406, 0.4886, 0.6895], ["O", 0.9534, 0.9394, 0.602], ["O", 0.6473, 0.4676, 0.8048], ["O", 0.3568, 0.3944, 0.6735], ["O", 0.9429, 0.0446, 0.9578], ["O", 0.739, 0.8468, 0.4485], ["O", 0.8359, 0.484, 0.9775]]}, "definitions": "The barrier for holes is the channel's valence edge less the insulator's, and that for electrons is the insulator's conduction edge less the channel's. By our own rule, the glass's valence edge passes over one filled level for every 20 anions, which in oxides usually puts it 0.2 to 0.7 eV under the highest, and with nitrogen can put it further. Its conduction edge passes over up to as many empty levels that are spread over fewer than ten atoms.", "run_times": ["r²SCAN and HSE06 on the channel's crystal in our DFT code (8 atoms): 9 s on 16 vCPUs (AMD EPYC).", "melt, quench and vibrations of the glass with PET-MAD, 6 runs (105 atoms): 2,410 to 2,754 s each on 4 vCPUs (AMD EPYC).", "r²SCAN relaxation of the glass in our DFT code, 6 runs (105 atoms): 123 to 707 s each on 16 vCPUs (AMD EPYC, Intel Xeon).", "levels of the glass in our DFT code, once with HSE06 and twice with dielectric-dependent PBE0, 6 runs (105 atoms): 325 to 522 s each on 16 vCPUs (AMD EPYC).", "melt and quench of the insulator on the channel with PET-MAD, 10 runs (240 atoms): 622 to 1,269 s each on 16 vCPUs (AMD EPYC, Intel Xeon).", "r²SCAN relaxation of the stack in our DFT code, 10 runs (240 atoms): 90 to 323 s each on 16 vCPUs (AMD EPYC, Intel Xeon)."]}